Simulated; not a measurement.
{"formula": "Ba2YbOsO6", "space_group": "Fm-3m", "property": "band gap", "method": {"name": "HSE06, without phonons or spin–orbit coupling", "program": "dft", "known_error": "In our one test on a magnet of a 4d or 5d metal HSE06's gap was about 2 eV wider than the measured one, and in 44 magnetic insulators of 3d metals it missed by 0.7 eV on average."}, "notes": ["Whether the gap is direct is judged in the zone of the magnetic cell, which is twice as large as the crystal's primitive cell and folds its bands.", "HSE06 with spin–orbit coupling isn't set up here for magnets.", "Spin–orbit coupling, which is left out, splits a partly filled f shell, and may change this gap markedly.", "The remaining notes are on the crystal's structure and ground state.", "r²SCAN binds trivalent Yb too weakly, by about 0.6 eV for each Yb atom beyond its usual error, and divalent YbCl₂ by 0.4, in our tests against measurement. It also puts Yb's filled 4f levels too high, which narrows the gap of a compound of divalent Yb or closes it.", "The ground state's two gaps alone don't show whether spin–orbit coupling has inverted the bands.", "The magnetic orders were compared without spin–orbit coupling, which is strong on Os, and can change which is lowest.", "r²SCAN can choose the wrong magnetic order, or give one to a crystal that really has none."], "caution": "Some of these results are doubtful; see the notes after them.", "structure": {"cell": {"a": 8.32}, "sites": [["Ba", "8c", 0.25, 0.25, 0.25], ["Yb", "4a", 0, 0, 0], ["Os", "4b", 0.5, 0.5, 0.5], ["O", "24e", 0.2642, 0, 0]], "relaxed_in": "r²SCAN", "starting_structure": "a calculated one from the Alexandria database"}, "values": {"band_gap_eV": 1.89, "gap_type": "indirect", "least_direct_gap_eV": 2.15, "band_gap_with_spin_orbit_eV": null}, "ground_state": {"method": "r²SCAN", "program": "dft", "energy_above_hull_meV_per_atom": 0, "band_gap_eV": 0.07, "band_gap_with_spin_orbit_eV": 0.12, "magnetic_order": "antiferromagnetic", "kind_of_order_is_decided_in_this_method": false}, "notes_on_the_results": {"notes": ["HSE06 can hold up moments and open a false gap in a compound of a 4d or 5d metal that is really a metal, as many ruthenates and molybdates are.", "The remaining notes are on the crystal's structure and ground state.", "The magnetic order is undecided, since the states that were compared may fill their orbitals differently.", "A distortion to a lower symmetry shifts atoms by up to 0.03 Å, which is averaged out in the structure that is given."]}, "run_times": {"this_property": ["HSE06 single point with band energies (20 atoms, 24 k-points, bands at 5 k-points, spin-polarised): 23 min on 16 vCPUs (Intel Xeon)."]}}